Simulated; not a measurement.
{"formula": "Ca2CuSn2", "space_group": "C2/m", "property": "orbital make-up of the electronic states", "method": {"name": "r²SCAN, with Löwdin's projections of the states", "program": "our DFT code", "known_error": "In our tests on 61 crystals, our DFT code and VASP agreed within 0.05 eV on a centre and 1 point on a share nine times in ten, but another choice of orbitals often changes a share by 10 to 60% of itself, and typically moves a centre by 0.1 eV, or by 0.3 for an early metal's d and 0.7 for a metal's p."}, "notes": ["Our DFT code projects the states on free atoms' orbitals, made orthogonal by Löwdin's method, and our own script averages over energy, so counts and shares are approximate.", "A shell's centre is the mean energy of the middle 80% of its filled states, over all its element's atoms, and its marks are the means around their 10% and 90% points. Its count includes its share of the bonds, so a formally empty shell has one too.", "Energies are from the Fermi level, and states are counted down to −12 eV, or −17 for Sn 5s and Sn 5p. A shell may have gaps between its marks, so its centre is a mean and needn't be a level. Weight in a distant band can pull a mark far out, and the centre too.", "Densities of states are of both spins, and are converged to about 5%, except beside narrow peaks and in dips. Those at the Fermi level are averaged over about 0.1 eV, so beside a steep edge they take in its tail.", "The rest of the states lies in shells that aren't named, such as most elements' outer s, or in no orbital, as between the atoms. Most metals' empty p shells aren't projected on, so their neighbours' counts and shares take in part of that weight.", "The empty d shell of Ca is projected on for the shares, and not for the counts.", "The d shell of Ca is wide enough to take in part of the neighbours' states, so its weight at the Fermi level can be too high.", "These states are calculated without spin–orbit coupling, which would split Sn 5p."], "structure": {"cell": {"a": 11.152, "b": 4.603, "c": 11.147, "beta": 117.8}, "sites": [["Ca", "4i", 0.0121, 0, 0.3348], ["Ca", "4i", 0.1853, 0, 0.1082], ["Cu", "4i", 0.2782, 0, 0.6508], ["Sn", "4i", 0.3486, 0, 0.4371], ["Sn", "4i", 0.4837, 0, 0.1227]], "relaxed_in": "r²SCAN", "starting_structure": "a calculated one from the Alexandria database"}, "values": {"filled_shells": {"Cu 3d": {"electrons_per_atom": 9.8, "centre_eV": -3.01, "lower_mark_eV": -3.5, "upper_mark_eV": -2.3}, "Sn 5s": {"electrons_per_atom": 1.6, "centre_eV": -7.3, "lower_mark_eV": -8.8, "upper_mark_eV": -3.4}, "Sn 5p": {"electrons_per_atom": 3.7, "centre_eV": -2.08, "lower_mark_eV": -4.6, "upper_mark_eV": -0.5}}, "states_at_the_fermi_level_per_eV_per_atom": 0.31, "mean_states_per_eV_per_atom_in_ranges_from_the_fermi_level": {"−1.5 to 0 eV": 0.55, "−0.3 to 0 eV": 0.36, "0 to 0.3 eV": 0.27, "0 to 1.5 eV": 0.39}, "shares_at_the_fermi_level_percent": {"Sn 5p": 53, "Ca 3d": 31, "Cu 3d": 7, "Sn 5s": 3, "the rest": 7}, "states_at_the_fermi_level_per_eV_per_atom_of_its_element": {"Ca 3d": 0.24, "Cu 3d": 0.1, "Sn 5s": 0.02, "Sn 5p": 0.41}}, "ground_state": {"method": "r²SCAN", "program": "our DFT code", "energy_above_hull_meV_per_atom": 3, "magnetic_order": "none"}, "notes_on_the_results": {"notes": ["Within 1.5 eV of the Fermi level the density of states, per eV and atom and averaged over about 0.1 eV, is highest (0.79) at +1.20 eV. It stays above half of that from +0.88 to +1.48 eV. Within 1.5 eV of the Fermi level it is lowest (0.17) at +0.60 eV."]}, "run_times": {"this_property": ["Our DFT code, r²SCAN single point with density of states, 2 runs (10 atoms, 9×9×9 k-mesh, 16×16×16 k-mesh for the density of states): 1.9 to 2.2 min each on 16 vCPUs (AMD EPYC).", "Of these, the runs added for the analysis of the shells (methods run: r²SCAN) used 30 vCPU-minutes.", "Of these, the runs added for the analysis of the Fermi level (methods run: r²SCAN) used 35 vCPU-minutes.", "A calculation may also rest on runs that weren't added for it."]}}